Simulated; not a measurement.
{"formula": "Ge4Se9", "space_group": "Pca2_1", "property": "spin–orbit splittings at the band edges", "method": {"name": "r²SCAN with spin–orbit coupling", "program": "dft", "known_error": "In our tests on 11 semiconductors with no atom heavier than tellurium, r²SCAN's split-off energies were typically 5% under the measured ones (in Carrier and Wei, arXiv:cond-mat/0403409), while its gaps are usually too narrow, and its spin splittings have had only one test against measurement (Sakano et al., arXiv:1205.3005)."}, "notes": ["The bands, and so the gap, were made self-consistent with spin–orbit coupling, with no atom moved.", "Coordinates of k are in the reciprocal axes of the conventional cell.", "The remaining notes are on the crystal's structure and ground state.", "The gap in r²SCAN+rVV10 is typically 20 to 30% too narrow, by our tests."], "structure": {"cell": {"a": 17.842, "b": 7.03, "c": 12.094}, "sites": [["Ge", "4a", 0.0418, 0.1752, 0], ["Ge", "4a", 0.145, 0.6793, 0.498], ["Ge", "4a", 0.1691, 0.8101, 0.9217], ["Ge", "4a", 0.2261, 0.308, 0.934], ["Se", "4a", 0.0082, 0.329, 0.8312], ["Se", "4a", 0.0436, 0.8386, 0.9793], ["Se", "4a", 0.0525, 0.7569, 0.6317], ["Se", "4a", 0.1093, 0.8286, 0.3295], ["Se", "4a", 0.149, 0.2954, 0.0922], ["Se", "4a", 0.1466, 0.341, 0.4809], ["Se", "4a", 0.1774, 0.5366, 0.8083], ["Se", "4a", 0.2157, 0.0538, 0.8058], ["Se", "4a", 0.2432, 0.7878, 0.0811]], "relaxed_in": "r²SCAN+rVV10", "starting_structure": "a measured one from the Crystallography Open Database"}, "values": {"r²SCAN_gap_without_the_coupling_eV": 1.7, "r²SCAN_gap_with_the_coupling_eV": 1.67, "valence_top_at": "Γ", "conduction_bottom_at": "near k = (0, 0.04, 0)", "valence_spin_splitting_meV": 0, "valence_spin_splitting_coefficient_α_eV_Å": 0.11, "conduction_spin_splitting_meV": 8, "conduction_spin_splitting_coefficient_α_eV_Å": 0.15}, "ground_state": {"method": "r²SCAN+rVV10", "program": "dft", "energy_above_hull_meV_per_atom": 6, "magnetic_order": "none"}, "notes_on_the_results": {"notes": ["Without the coupling, neither edge is a threefold level that lies clear of the other bands, so no split-off energy is given.", "Spins at the valence edge: the band's two branches lie within 1 meV of each other. Near Γ they part by 2αk, with a linear coefficient α of 0.11 eV Å along [0 1 0] and next to nothing across it. The spins keep mostly to one axis, along [1 0 0]. Their component along it makes up 97% of their squared length, with each direction of k weighted by its splitting squared. Rashba's pattern makes up 68% of the spins' squared length, with the same weights.", "Spins at the conduction edge: the band's two branches lie 8.2 meV apart. The edge lies 0.037 Å⁻¹ from Γ, where time reversal makes them meet, and 1.3 meV lower than the band there. Near Γ they part by 2αk, with a linear coefficient α of 0.15 eV Å along [1 0 0], 0.11 along [0 1 0], and next to nothing at right angles to both. The spins circle round the point at right angles to k, in Rashba's pattern. Their component along any one axis makes up at most 65% of their squared length, with each direction of k weighted by its splitting squared. Rashba's pattern makes up 98% of the spins' squared length, with the same weights."]}, "run_times": {"this_property": ["r²SCAN single point (52 atoms, 8 k-points): 72 s on 4 vCPUs (AMD EPYC).", "r²SCAN single point (52 atoms, 36 k-points): 72 s on 16 vCPUs (AMD EPYC).", "r²SCAN single point with band energies, 2 runs (52 atoms, 8 k-points): 37 s (bands at 4 k-points) and 88 s (bands at 27 k-points) on 16 vCPUs (AMD EPYC).", "r²SCAN+SOC single point with band energies (52 atoms, 8 k-points, with a search for the band edges over many further k-points): 26 min on 16 vCPUs (AMD EPYC).", "Together these used 8.0 vCPU-hours."]}}